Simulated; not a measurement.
{"formula": "SrY2PdO6", "space_group": "P2_1/c", "property": "electric field gradients and quadrupole couplings", "method": {"name": "r²SCAN", "program": "dft", "known_error": "In our tests on 74 crystals, 83 quadrupole couplings of various elements lay typically 10% from the measured ones, and within 25% four times in five, though small ones can be far off."}, "notes": ["The gradients are for atoms at rest. Vzz is the tensor's principal value of largest size. A coupling is the size of eQVzz/h, for the isotope's tabulated quadrupole moment Q (Stone, IAEA, INDC(NDS)-0833, 2021). A site's number counts its element's sites in the structure's order.", "The remaining notes are on the crystal's structure and ground state.", "In our tests on compounds of Rh, Ir, Pd, Pt or Au with oxygen or a halogen, the gap in r²SCAN was typically 30 to 50% narrower than HSE06's, which may itself be too wide."], "caution": "Some of these results are doubtful; see the notes after them.", "structure": {"cell": {"a": 5.519, "b": 6.004, "c": 9.983, "beta": 124.26}, "sites": [["Y", "4e", 0.2281, 0.0376, 0.7185], ["Sr", "2a", 0, 0, 0], ["Pd", "2d", 0.5, 0, 0.5], ["O", "4e", 0.1488, 0.1225, 0.2888], ["O", "4e", 0.2108, 0.657, 0.0236], ["O", "4e", 0.4576, 0.2397, 0.1198]], "relaxed_in": "r²SCAN", "starting_structure": "a guess, made by putting other elements into a known structure and scaling its cell"}, "values": {"sites": {"Y": {"Vzz_1e21_V_per_m2": -9.59, "asymmetry": 0.9}, "Sr": {"Vzz_1e21_V_per_m2": -14.5, "asymmetry": 0.54, "isotope": "87Sr", "quadrupole_coupling_size_MHz": 107, "highest_NQR_line_MHz": 17.4}, "Pd": {"Vzz_1e21_V_per_m2": null}, "O1": {"Vzz_1e21_V_per_m2": 10.6, "asymmetry": 0.04, "Vzz_axis": "towards a neighbouring Pd", "isotope": "17O", "quadrupole_coupling_size_MHz": 6.58, "highest_NQR_line_MHz": 1.97}, "O2": {"Vzz_1e21_V_per_m2": 10.5, "asymmetry": 0.22, "Vzz_axis": "towards a neighbouring Pd", "isotope": "17O", "quadrupole_coupling_size_MHz": 6.48, "highest_NQR_line_MHz": 1.93}, "O3": {"Vzz_1e21_V_per_m2": 11.1, "asymmetry": 0.19, "Vzz_axis": "towards a neighbouring Pd", "isotope": "17O", "quadrupole_coupling_size_MHz": 6.86, "highest_NQR_line_MHz": 2.04}}}, "ground_state": {"method": "r²SCAN", "program": "dft", "energy_above_hull_meV_per_atom": 120, "magnetic_order": "none"}, "notes_on_the_results": {"notes": ["In 10²¹ V/m², Vzz comes out as −4.68 (asymmetry 0.67) at Pd. That isn't given as a value, since it's what is left of large parts that cancel, on which our codes have disagreed.", "By Löwdin's projections, O1's p orbital along the axis of Vzz holds 1.49 electrons, and the two across it 1.74 each on average; O2's p orbital along the axis of Vzz holds 1.49 electrons, and the two across it 1.74 each on average; O3's p orbital along the axis of Vzz holds 1.48 electrons, and the two across it 1.75 each on average. These counts move charge from anions to cations, so they compare only between sites with like neighbours, and to about 0.03 electron. In our tests such counts followed large changes of a gradient, but not always those of about 10%.", "Where the asymmetry is near 1, Vzz's sign and axis say little.", "The remaining notes are on the crystal's structure and ground state.", "The crystal's relaxation moved far from the starting structure."]}, "run_times": {"this_property": ["r²SCAN single point with electric field gradients (20 atoms, 140 k-points): 10 s on 16 vCPUs (AMD EPYC).", "r²SCAN single point (20 atoms, 140 k-points): 15 s on 16 vCPUs (AMD EPYC).", "Together these used 6.7 vCPU-minutes."]}}